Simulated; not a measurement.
{"material": "amorphous Ni₆₆Si₃₄", "family": "amorphous metals", "design": {"base": "Ni", "second": "Si", "second_percent": 34, "third": null, "third_percent": 0, "fourth": null, "fourth_percent": 0}, "nominal_atomic_percent": {"Ni": 66.0, "Si": 34.0}, "method": "One cell of this glass, which learned potentials quenched from the melt and DFT then relaxed. One cell's values scatter about the glass's. So fast a quench leaves more disorder than a real glass has, and the composition may really crystallise or unmix. VASP then calculated the cells in r²SCAN at one k-point, without spin. A cell counts as relaxed if no force is over 0.15 eV/Å. For the moduli, our DFT code relaxed the atoms of this cell further, to a tolerance of 0.01 eV/Å, in r²SCAN at one k-point, at VASP's volume and with spin treated as in VASP. No atom moved by more than 0.04 Å. Our DFT code then relaxed the atoms again under each of six strains, at ±1%. A cell gives no moduli if an atom then moves by over 0.15 Å. One k-point is coarse for a metal, so a finer mesh could move the moduli either way. The moduli are Voigt's averages, an upper bound. Neighbours are counted within the mean of their solid-angle shells, and their means are over the atoms. The mean bond length averages each kind of bond's median. The formation energy is from the elements' crystals and molecules, whose runs had their own cutoff and k-meshes, with no correction.", "check_against_measurements": {"summary": "Against measurements on amorphous metals, this method's mean error, and its root-mean-square error in a change, were: density 3% high and 9% (31 cases); Young's modulus 9% low and 17% (58 cases, and 2 with no value). Over amorphous materials of all sorts, they were 1% high and 2% for 50 bond lengths, and 1% high and 13% for 53 coordination numbers. No formation energy or thermal conductivity was compared. Magnetisations were compared almost only for alloys rich in Fe, Co and Ni. The spins start parallel, so a dilute alloy can keep a moment here and really be no ferromagnet, as Co₄₅Y₅₅ did, with 0.12 T. Moduli for which DFT relaxed the atoms under strain, as here, weren't compared with measurements. In those that were, a learned potential proposed how the atoms shift, which relaxes them less fully, and so gives stiffer values. So this record's method is probably further below measured moduli, on average, than that comparison shows.", "properties": {"density": {"bar": "missed, with an error in a change of 9%, against a bar of 5.5% and 80% for predicting no change", "least_change_taken_as_resolved": "10%"}, "Young's modulus": {"bar": "unchecked", "least_change_taken_as_resolved": "22%"}}}, "atoms_in_the_cell": {"Ni": 66, "Si": 34}, "density_g_per_cm3": 7.248, "youngs_modulus_gpa": 127.189, "mean_coordination": 11.9, "mean_bond_length_angstrom": 2.479, "formation_energy_ev_per_atom": -0.411, "bulk_modulus_gpa": 190.111, "shear_modulus_gpa": 45.801, "failures": [], "structure_from_the_learned_potential": {"cubic_cell_side_angstrom": 10.335, "positions_angstrom": {"Ni": [[7.26, 1.161, 9.23], [4.636, 3.071, 7.689], [9.153, 1.322, 7.768], [1.544, 1.718, 0.947], [10.187, 4.775, 3.014], [7.64, 3.632, 0.478], [2.415, 4.003, 8.72], [1.981, 4.442, 4.33], [4.688, 2.459, 4.81], [0.54, 2.632, 4.172], [10.208, 8.94, 3.606], [5.806, 9.777, 2.457], [9.337, 9.152, 7.457], [0.213, 0.215, 5.481], [2.465, 10.253, 9.37], [8.598, 3.791, 6.829], [0.044, 10.049, 9.614], [3.425, 7.211, 5.889], [9.862, 0.11, 1.562], [6.778, 1.293, 4.186], [8.526, 3.553, 4.335], [8.231, 9.819, 5.2], [6.27, 4.869, 7.011], [3.283, 10.117, 3.144], [5.28, 9.134, 6.776], [8.953, 7.608, 9.471], [7.503, 1.161, 1.504], [9.156, 1.176, 3.527], [1.002, 8.106, 6.442], [8.66, 4.939, 9.076], [1.495, 5.825, 1.482], [0.837, 2.088, 9.048], [7.894, 5.474, 2.483], [4.136, 4.133, 3.026], [0.634, 2.62, 6.572], [10.326, 3.795, 0.464], [2.51, 0.995, 5.206], [7.372, 7.914, 6.574], [3.379, 3.823, 0.764], [2.725, 1.59, 7.553], [7.387, 7.79, 3.809], [5.46, 2.474, 0.236], [4.587, 8.02, 3.751], [7.125, 6.194, 0.231], [2.852, 2.144, 3.098], [3.981, 6.292, 1.788], [5.779, 5.758, 3.623], [2.893, 9.513, 6.938], [6.673, 2.077, 6.721], [4.988, 7.291, 10.227], [0.77, 5.946, 9.397], [3.871, 0.635, 0.955], [1.642, 5.279, 6.684], [6.571, 3.315, 2.759], [7.89, 5.788, 5.211], [5.218, 6.99, 7.812], [0.914, 6.699, 4.484], [2.687, 7.115, 8.146], [5.279, 4.864, 9.383], [4.834, 0.625, 8.663], [6.657, 8.805, 9.017], [2.466, 7.912, 0.063], [0.102, 8.009, 1.029], [4.27, 4.854, 5.38], [2.082, 7.955, 2.617], [9.584, 6.355, 7.21]], "Si": [[1.693, 9.767, 1.151], [2.813, 3.194, 6.0], [1.598, 3.672, 2.169], [5.995, 9.58, 4.748], [10.151, 4.803, 5.368], [9.27, 1.794, 10.261], [3.152, 6.215, 3.833], [9.328, 7.811, 5.45], [1.113, 0.642, 3.286], [8.074, 9.707, 2.838], [8.779, 1.757, 5.638], [7.267, 10.231, 7.291], [0.92, 0.248, 7.573], [4.574, 0.88, 6.352], [4.129, 8.791, 8.814], [0.716, 8.089, 8.684], [4.037, 8.645, 1.524], [9.569, 6.95, 2.902], [5.68, 6.896, 5.548], [5.033, 1.683, 2.61], [6.43, 3.872, 4.991], [8.933, 3.006, 2.218], [2.304, 8.883, 4.748], [9.396, 5.883, 0.716], [3.067, 5.771, 10.029], [3.88, 5.252, 7.517], [6.192, 7.301, 1.944], [5.902, 10.322, 0.251], [8.345, 9.572, 0.066], [0.157, 4.109, 8.173], [7.316, 6.522, 8.325], [6.96, 3.352, 8.626], [5.638, 4.72, 1.301], [3.302, 2.118, 9.634]]}}, "structure_relaxed_by_dft": {"cubic_cell_side_angstrom": 10.342, "positions_angstrom": {"Ni": [[7.3, 1.203, 9.206], [4.628, 3.111, 7.945], [9.23, 1.35, 7.745], [1.528, 1.726, 0.921], [10.292, 4.772, 3.031], [7.694, 3.531, 0.47], [2.359, 3.973, 8.718], [2.039, 4.382, 4.437], [4.69, 2.521, 4.752], [0.583, 2.605, 4.07], [10.166, 8.927, 3.787], [5.792, 9.834, 2.424], [9.211, 9.194, 7.583], [0.15, 0.367, 5.529], [2.529, 10.252, 9.364], [8.563, 3.782, 6.845], [0.107, 10.096, 9.65], [3.359, 7.187, 5.793], [9.846, 10.342, 1.619], [6.738, 1.264, 4.245], [8.597, 3.56, 4.347], [8.211, 9.77, 5.276], [6.249, 4.944, 7.057], [3.258, 10.055, 3.165], [5.296, 9.133, 6.688], [8.809, 7.577, 9.468], [7.522, 1.127, 1.479], [9.131, 1.184, 3.562], [0.865, 8.303, 6.43], [8.57, 4.994, 9.069], [1.507, 5.826, 1.426], [0.851, 2.064, 9.015], [8.084, 5.657, 2.666], [4.118, 4.12, 2.985], [0.677, 2.755, 6.505], [0.018, 3.8, 0.468], [2.477, 1.063, 5.168], [7.348, 7.742, 6.747], [3.4, 3.848, 0.69], [2.747, 1.558, 7.55], [7.416, 7.781, 3.886], [5.482, 2.426, 0.181], [4.591, 7.972, 3.685], [7.159, 6.03, 0.47], [2.891, 2.071, 3.032], [4.043, 6.26, 1.651], [5.837, 5.716, 3.572], [2.929, 9.518, 6.892], [6.542, 2.132, 6.747], [5.163, 7.424, 10.225], [0.725, 5.94, 9.371], [3.868, 0.657, 1.014], [1.615, 5.258, 6.742], [6.68, 3.323, 2.811], [7.942, 5.767, 5.275], [5.06, 7.026, 7.718], [1.025, 6.69, 4.606], [2.577, 7.128, 8.061], [5.248, 5.003, 9.458], [4.897, 0.596, 8.547], [6.664, 8.943, 8.933], [2.535, 7.93, 0.019], [0.161, 8.024, 0.808], [4.321, 4.895, 5.362], [1.992, 7.962, 2.633], [9.648, 6.336, 7.233]], "Si": [[1.71, 9.785, 1.133], [2.915, 3.225, 6.142], [1.698, 3.691, 2.179], [5.979, 9.541, 4.673], [10.178, 4.788, 5.394], [9.323, 1.774, 10.288], [3.156, 6.15, 3.691], [9.242, 7.728, 5.503], [1.08, 0.577, 3.295], [8.03, 9.727, 2.915], [8.657, 1.763, 5.667], [7.206, 10.335, 7.237], [0.937, 0.172, 7.577], [4.558, 0.887, 6.252], [4.108, 8.778, 8.774], [0.618, 8.071, 8.691], [4.031, 8.658, 1.506], [10.024, 6.977, 2.762], [5.694, 6.895, 5.499], [5.104, 1.738, 2.576], [6.492, 3.883, 5.05], [9.016, 2.979, 2.229], [2.232, 8.925, 4.759], [9.422, 5.865, 0.713], [3.014, 5.789, 9.941], [3.837, 5.219, 7.522], [6.21, 7.333, 1.989], [5.885, 0.013, 0.206], [8.375, 9.64, 10.316], [0.069, 4.069, 8.234], [6.973, 6.573, 8.671], [6.938, 3.404, 8.64], [5.632, 4.551, 1.314], [3.306, 2.082, 9.644]]}}, "run_times": ["tight r²SCAN relaxation in our DFT code, 5 runs (100 atoms): 18 to 70 s each on 16 vCPUs (AMD EPYC, Intel Xeon).", "r²SCAN relaxations in our DFT code at a strain of each sign, 19 runs (100 atoms): 31 to 76 s each on 16 vCPUs (AMD EPYC, Intel Xeon)."]}